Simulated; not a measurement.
{"formula": "La2CuAl7", "space_group": "P4mm", "property": "surface energy and work function", "of": {"face": "(0 0 1)", "terminations": ["half a plane of La, with Al at 1.26 Å, 2 Al at 2.84 Å and Cu at 4.09 Å beneath it as cut", "half a plane of La, with Al at 1.30 Å, 2 Al at 2.83 Å and Al at 4.44 Å beneath it as cut"]}, "method": {"name": "r²SCAN on a slab", "program": "dft", "known_error": "In our r²SCAN tests, work functions were 0.2 eV too low on average and up to 0.7 (37 faces of 16 crystals), and five elements' mean surface energies within 21% of measurement; compounds' are untested."}, "notes": ["The surface stress is rough: in our test on one face of a metal, it went from 0.8 to 1.9 N/m with the mesh and the thickness.", "The cut leaves half of one plane on each side, and a face that ends in a whole plane can have very different values.", "The cut breaks 43.1 La–Al (3.30 to 3.57 Å) and 5.4 Al–Al (2.56 Å) bonds per nm², for the two new faces together.", "The slab's two sides differ, so its energy and stress are their means, and any pair of numbers is in the order of the terminations.", "The slab is bare and stoichiometric. A learned potential (PET-OMat) chose its cut and starting positions, from which r²SCAN relaxed it, with its middle held. A reconstruction may have been missed, and no other thickness was tried."], "structure": {"cell": {"a": 4.31, "c": 10.951}, "sites": [["La", "1a", 0, 0, 0], ["La", "1b", 0.5, 0.5, 0.4979], ["Cu", "1a", 0, 0, 0.3736], ["Al", "1a", 0, 0, 0.5945], ["Al", "1b", 0.5, 0.5, 0.115], ["Al", "1b", 0.5, 0.5, 0.8816], ["Al", "2c", 0.5, 0, 0.2594], ["Al", "2c", 0.5, 0, 0.7417]], "relaxed_in": "r²SCAN", "starting_structure": "a calculated one from the Materials Project", "slab": {"atoms": 20, "thickness_A": 11.0, "surface_cell": {"a": 4.31, "b": 8.62, "gamma": 90.0}}}, "values": {"mean_surface_energy_J_per_m2": 1.24, "work_function_eV": [2.91, 2.93], "mean_tensile_surface_stress_averaged_over_directions_N_per_m": 0.9, "outer_atoms_move_out_from_slab_middle_A": [{"La": -0.45}, {"La": -0.39}]}, "ground_state": {"method": "r²SCAN", "program": "dft", "energy_above_hull_meV_per_atom": 0, "magnetic_order": "none"}, "notes_on_the_results": {"notes": ["Another cut of this face gives 1.3 J/m², as the mean of its two sides."]}, "run_times": {"this_property": ["The learned potential PET-OMat, first guess at the structure, which DFT may not use (10 atoms): 8 s on 4 vCPUs (AMD EPYC).", "The learned potential PET-OMat, screening and relaxations of candidate slabs, 3 runs (at most 112 atoms): from 28 s (1 face) to 4.1 min (13 faces) on 16 vCPUs (AMD EPYC), summing to 5.3 min.", "r²SCAN relaxation in a fixed cell, 5 runs (cell with vacuum): from 11 s (10 atoms, 81 k-points, 4 steps) to 3.1 min (80 atoms, 12 k-points, 5 steps) on 16 vCPUs, summing to 5.5 min.", "r²SCAN single point, 9 runs: from 8 s (10 atoms, 1,014 k-points) to 2.1 min (80 atoms, 27 k-points, cell with vacuum) on 16 vCPUs, summing to 7.4 min.", "r²SCAN single point (10 atoms, 169 k-points, cell with vacuum): 15 s on 4 vCPUs (AMD EPYC).", "Together these used 4.9 vCPU-hours.", "These runs were for 5 cuts of its faces together."]}}